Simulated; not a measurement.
{"property": "binding of a point defect to a dislocation", "host": "SiC", "host_structure": "4H", "dislocation": "basal 30° Shockley partial", "burgers_vector": "1/3⟨1-100⟩, 1.78 Å long", "line": "⟨11-20⟩", "glide_plane": "(0001)", "core": "Si core", "form": "glide set, with its core atoms paired along the line", "defect": "Mg in place of Si", "series": ["Substitutes for Si, and its vacancy, at the basal 30° Shockley partial (Si core) in 4H-SiC, by defect", "Mg in place of Si at the dislocations of 4H-SiC, by dislocation"], "definition": "The defect's energy in the perfect crystal less that at its best place found at the core, each over the same cell without it, so that a positive value means attraction. The defect is defined by the atoms added and removed, and may take any shape. The main value has the Fermi level at the middle of each method's own gap, and on each side the charge that HSE06 makes stable there, among those found. The cores' own bands keep their filling.", "cell": "A periodic cell of 896 atoms, 12.3 Å long along the line, has two straight dislocations of opposite sign, joined by a ribbon of single Shockley stacking fault. Each lies 17 Å from the nearest other, and the cell was strained to cancel its mean stress, except along the line. The two cores are chemically unlike. One dislocation takes the defect.", "method": "Plane-wave PAW DFT in our DFT code, at 0 K, with no vibrations or spin–orbit coupling. Every run has a cutoff of 330 eV (the middle of its fade, and below the program's default for many elements) and Gaussian smearing of 0.01 eV. r²SCAN relaxed the structures, at its own lattice. The values in HSE06 and a dielectric-dependent r²SCAN hybrid (15.1% exact exchange, which is 1/ε∞ in r²SCAN) are single points on those. Each supercell's energy follows our DFT code's search for lower electronic states, magnetic ones included. The reference is a perfect supercell of 896 atoms with the same length along the line. Forces are under 0.02 eV/Å, at the k-point (¼, ¼, ¼). Charged cells have Kumagai and Oba's correction, with r²SCAN's static permittivity (a mean of 10.0), and the two cells are aligned by the potential at the atoms farthest from the cores. A charge counts only where our own test finds its carriers bound to the defect, and not spread through the cell or along a core. A carrier that only a hybrid's own relaxation would trap is missed.", "search": "At the core the learned potential PET-MAD made 62 relaxations, from unlike sites and from random leaps. At each charge of the main search another learned potential relaxed 40 starts. DFT relaxed 22 structures: the lowest of those and some sites picked for their strain or bonding, and at other charges its own lowest and some with a bond opened. The perfect crystal was searched likewise, with 12 in DFT.", "known_errors": "This kind of calculation missed its small check against measurements. In Si, r²SCAN binds neutral O 44% and neutral B 90% more strongly than measured, and neutral Au 53% more weakly, though measurements average over sites. A weaker check of sites, mostly against images of nitride alloys, passed with 9 of 10: in eight cases in GaN, AlN and diamond (four from one experiment) r²SCAN puts the solute on the observed side of the core, as its size alone would, and in GaN it picks the dislocation that gathers more Al, but not the one that gathers more Mg. Binding energies in other hosts, and the charge levels, are unchecked. In 15 repeats, a cell with 1.8 times the atoms changed r²SCAN's binding by 0.025 eV (3%) on average, and by up to 0.08 eV (20%) for a charged dopant in GaAs. In 5, a longer line changed it by 0.016 eV (1%) on average. In 29 random cases, two searches from different seeds, one twice as wide and neither with exchanges of atoms, gave main values within 0.05 eV in 25. For a vacancy and an interstitial in SiC they differed by 0.6 and 0.7 eV (19 and 66%). In 6 cases the energy at some charge differed by over 0.1 eV, so the other charges and the levels are less sure. On 67 bindings in 14 semiconductors, r²SCAN in VASP differed by 0.024 eV (2%) on average, and at most by 0.18 eV (43%), for Cu in InP. That leaves out five in which VASP ended in another spin state, and those in which it gave no value. In 58 tests of r²SCAN, PBEsol and RPBE on small cells, these settings gave forces within 0.5% of those at 600 eV with the default cores.", "charge": {"at_the_core": 0, "in_the_perfect_crystal": -2}, "binding_energy_eV": {"r²SCAN": 1.3, "HSE06": 1.58, "dielectric-dependent r²SCAN hybrid": 1.44}, "agreement": "All find attraction. They span 0.28 eV, or 19% of their mean size.", "by_charge": {"+2": {"r²SCAN at the core": "3 C at 1.99–2.01 Å, 0.0 μB, but not stable while the clean core is neutral, so the core itself may hold these carriers", "r²SCAN in the perfect crystal": "leaves holes in a band"}, "+1": {"r²SCAN at the core": "3 C at 1.99–2.02 Å, 1.0 μB, but not stable while the clean core is neutral, so the core itself may hold these carriers", "r²SCAN in the perfect crystal": "4 C at 2.11–2.14 Å, 3.0 μB"}, "0": {"r²SCAN at the core": "3 C at 1.99–2.03 Å, 0.0 μB", "r²SCAN in the perfect crystal": "4 C at 2.06–2.14 Å, 2.0 μB", "binding_eV": {"r²SCAN": 2.6, "HSE06": 2.89}}, "−1": {"r²SCAN at the core": "3 C at 2.01–2.03 Å, 1.0 μB", "r²SCAN in the perfect crystal": "4 C at 2.07–2.16 Å, 1.0 μB", "binding_eV": {"r²SCAN": 1.08}}, "−2": {"r²SCAN at the core": "4 C at 2.12–2.14 Å, 0.0 μB", "r²SCAN in the perfect crystal": "4 C at 2.08–2.10 Å, 0.0 μB", "binding_eV": {"r²SCAN": 0.76, "HSE06": 0.77}}}, "charge_levels": {"about": "Transitions between the charges that count, in eV above the perfect crystal's valence edge, so with no shallow, hydrogen-like ones. HSE06 has only the charges that r²SCAN makes stable, or nearly so, in or near its gap, at the core or in the crystal. The core's are given only within the window in which the clean core stays neutral, as judged by the clean array's bands and by opening a bond to trap two carriers.", "r²SCAN": {"crystal's_gap": 2.61, "in_the_perfect_crystal": {"+1/0": 0.06, "0/−1": 0.43, "−1/−2": 0.89}, "window": [0.44, 2.44], "at_the_core": {"0/−2": 1.57}, "binding_eV_with_the_Fermi_level_at_the_window's_ends": [2.58, 0.76]}, "HSE06": {"crystal's_gap": 3.14, "in_the_perfect_crystal": {"+1/0": 0.32, "0/−1": 0.68, "−1/−2": 1.15}, "window": [0.72, 2.96], "at_the_core": {"0/−2": 1.97}, "binding_eV_with_the_Fermi_level_at_the_window's_ends": [2.85, 0.77]}}, "by_place": {"about": "r²SCAN's binding at each unlike place that it relaxed, with the charge 0 there and in the perfect crystal. It leaves out 1 where the defect didn't hold that charge or the other dislocation changed, which may be lower. The crystal has hexagonal and cubic sites, and the reference is the lower, so a place of the other sort includes their difference.", "columns": ["x from the core's middle (Å)", "y", "the clean site's volume (% over the crystal's)", "nearest atoms", "binding (eV)"], "rows": [[0.1, 0.4, 11.6, "3 C at 1.99–2.03 Å, with 0 μB, for 2 in the crystal", 2.6], [0.1, 0.4, 11.1, "3 C at 1.99–2.02 Å, with 0 μB, for 2 in the crystal", 2.54], [1.4, -2.3, 3.8, "4 C at 2.09–2.14 Å, with 0 μB, for 2 in the crystal", 1.49], [1.4, -2.3, 4.3, "4 C at 2.09–2.13 Å, with 0 μB, for 2 in the crystal", 1.42], [0.9, 2.8, -4.7, "4 C at 2.05–2.10 Å, with 0 μB, for 2 in the crystal", 1.39]]}, "structures_in_r²SCAN": {"about": "Of the main states. Atoms are given in Å from the guest, with z along the line, and at the core y normal to (0001). The crystal's nearest neighbours are 1.89 Å apart. A Löwdin charge depends on its basis, and suits only a comparison of the two places.", "clean_core": {"period_ang": 6.16, "in_6.16_ang_of_line": {"rings_of_3_4_5_or_7_atoms": {"5": 3}, "atoms_without_their_four_usual_neighbours": {"Si bonded to 3 C and 1 Si": 2}}, "shortest_and_longest_bonds_ang": {"Si–C": [1.83, 1.99], "Si–Si": [2.36, 2.36]}, "least_and_greatest_bond_angle_deg": [91, 124]}, "at_the_core": {"ang_from_the_core's_middle": 0.4, "side": "level with its middle", "clean_site's_Voronoi_volume_percent_over_the_crystal's": 11.6, "clean_site's_neighbours": {"C": 3, "Si": 1}, "electron's_potential_energy_at_the_clean_site_over_the_far_atoms'_eV": 0.46, "nearest_atoms": "3 C at 1.99–2.03 Å", "ang_off_its_site": 0.69, "host_atoms_that_moved_over_0.3_bonds": 0, "Lowdin_charge_e": 1.56, "moment_added_to_the_cell_muB": 0.0, "atoms": ["Mg 0.00 0.00 0.00", "C 1.81 -0.83 -0.04", "C -1.71 -0.78 0.73", "C 0.01 2.01 0.31", "Si -2.51 -0.10 -0.86", "C -1.51 -0.71 -2.38", "Si 0.89 2.49 -1.22", "Si 2.53 -0.12 1.51", "Si 2.59 -0.13 -1.50", "Si 1.48 -2.62 -0.26", "Si -1.73 2.47 0.46", "Si -1.40 -2.59 0.93", "Si 0.06 0.09 -3.10", "Si 0.89 2.48 1.80", "C -0.39 -3.19 -0.53", "C -2.61 1.79 -1.04", "Si -0.03 0.07 3.34", "C 0.03 1.91 -2.75", "Si -2.55 -0.10 2.17"]}, "in_the_perfect_crystal": {"nearest_atoms": "4 C at 2.08–2.10 Å", "ang_off_its_site": 0.03, "host_atoms_that_moved_over_0.3_bonds": 0, "Lowdin_charge_e": 1.58, "moment_added_to_the_cell_muB": 0.0, "charge_correction_eV": 0.28, "atoms": ["Mg 0.00 0.00 0.00", "C 0.99 -0.67 -1.70", "C 0.99 -0.67 1.70", "C -1.98 -0.67 0.00", "C 0.00 2.10 0.00", "Si -1.80 -2.47 0.00", "Si 0.90 -2.47 -1.56", "Si 0.90 -2.47 1.56", "Si 0.03 0.01 -3.07", "Si 0.03 0.01 3.07", "Si -2.68 0.01 -1.52", "Si -2.68 0.01 1.52", "Si 2.66 0.01 -1.56", "Si 2.66 0.01 1.56", "Si -0.88 2.56 -1.52", "Si -0.88 2.56 1.52", "Si 1.76 2.56 0.00", "C 0.00 -3.11 0.00"]}}, "run_times": ["r²SCAN relaxation of the host alone in the dipole's cell, with a search for lower electronic states, in our DFT code (896 atoms): 552 s on 32 vCPUs (AMD EPYC).", "a search of a defect's sites and shapes, with the learned potential PET-MAD, 2 runs (896 atoms): 246 to 252 s each on 16 vCPUs (AMD EPYC, Intel Xeon).", "r²SCAN relaxation of the defect in the dipole's cell, with a search for lower electronic states, in our DFT code, 22 runs (896 atoms): 35 to 309 s each on one H100.", "relaxations with a learned potential, and not DFT, 10 runs (896 atoms): 7 to 20 s each on one shared H100.", "r²SCAN relaxation of the host after the guest has left, in the dipole's cell, with a search for lower electronic states, in our DFT code, 3 runs (896 atoms): 34 to 38 s each on one H100.", "HSE06 single point of the defect in the dipole's cell, with a search for lower electronic states, in our DFT code, 4 runs (896 atoms): 69 to 92 s each on one H100.", "HSE06 single point of the host alone in the dipole's cell, with a search for lower electronic states, in our DFT code (896 atoms): 57 s on one H200.", "r²SCAN relaxation of carriers that the clean core traps, in the dipole's cell, with a search for lower electronic states, in our DFT code, 2 runs (896 atoms): 548 to 551 s each on 32 vCPUs (AMD EPYC).", "HSE06 single point of carriers that the clean core traps, in the dipole's cell, with a search for lower electronic states, in our DFT code (896 atoms): 56 s on one H200.", "dielectric-dependent r²SCAN hybrid single point of the defect in the dipole's cell, with a search for lower electronic states, in our DFT code (896 atoms): 92 s on one H100.", "dielectric-dependent r²SCAN hybrid single point of the host alone in the dipole's cell, with a search for lower electronic states, in our DFT code (896 atoms): 78 s on one H200.", "r²SCAN relaxation of the host alone in the perfect supercell, with a search for lower electronic states, in our DFT code (896 atoms): 455 s on 32 vCPUs (AMD EPYC).", "r²SCAN relaxation of the defect in the perfect supercell, with a search for lower electronic states, in our DFT code, 12 runs (896 atoms): 34 to 203 s each on one H100.", "HSE06 single point of the defect in the perfect supercell, with a search for lower electronic states, in our DFT code, 4 runs (896 atoms): 72 to 100 s each on one H100.", "HSE06 single point of the host alone in the perfect supercell, with a search for lower electronic states, in our DFT code (896 atoms): 61 s on one H200.", "dielectric-dependent r²SCAN hybrid single point of the defect in the perfect supercell, with a search for lower electronic states, in our DFT code (896 atoms): 91 s on one H100.", "dielectric-dependent r²SCAN hybrid single point of the host alone in the perfect supercell, with a search for lower electronic states, in our DFT code (896 atoms): 88 s on one H100."]}